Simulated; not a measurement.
{"material": "amorphous Hf₀.₆P₀.₄O₂.₂ on Si", "family": "amorphous insulators on silicon, germanium and other cubic channels", "design": {"channel": "Si", "host": "Hf", "guest": "P", "share": 0.4, "nitrogen": 0}, "what": "one cell of amorphous Hf₀.₆P₀.₄O₂.₂", "formula": "Hf18O66P12", "method": "Quenched from the melt with the learned potential PET-MAD, which also gave the vibrations, and relaxed with its cell in r²SCAN (our DFT code). The gap with vibrations is from one snapshot, so its difference from the gap at rest is noisy. A gap is at Γ. It passes over one filled level for every 20 anions, and up to as many empty ones that are spread over fewer than ten atoms. The optical permittivity is from r²SCAN in VASP.", "check_against_measurements": {"summary": "This method failed its check, against internal photoemission from one group on 12 channels and photoemission from seven groups on silicon. Between channels, a change in the insulator's conduction edge over the channel's valence edge was 0.68 eV off (root mean square), where 0.5 was allowed and predicting no change gives 0.70. A change of insulator was 0.69 eV off for electrons, against 0.64, and 0.87 for holes, against 0.92. Without silica, both were about twice as far off as predicting no change. Against internal photoemission, the conduction edges of insulators other than silica lay 0.5 eV too low on silicon, on average, and 0.5 eV too high on germanium. Barriers for holes were 0.7 eV too high on average, and Al₂O₃'s and HfO₂'s on silicon 0.9 to 2.3 eV too high. Nine of the alloy channels weren't compared, SiGe among them. The channel's gap, which the barrier for electrons subtracts, is unchecked, as are the density, the permittivity and the bonds.", "properties": {}}, "caveats": ["By our own rule, a cell is partly crystallised if its cations' strongest Bragg peak is over half a perfect crystal's. Glassy ones have 0.15 to 0.4 of it, and some lie between.", "The hybrid's gaps of these glasses can miss those of real films by about 2 eV either way. Silica's is 9.9 eV against a measured 8.9 (Afanas'ev and Stesmans, 2000)."], "quench_ps": 13.8, "partly_crystallised": false, "density_g_cm3": 5.689, "optical_permittivity_zz": 3.029, "gap_ev": {"r2scan": 5.369, "hse06": 6.498, "dielectric_dependent_pbe0": 8.063, "dielectric_dependent_pbe0_with_vibrations": 7.461}, "cations": {"Hf": {"anions_around": 6.0, "median_bond_angstrom": 2.091}, "P": {"anions_around": 4.0, "median_bond_angstrom": 1.532}}, "largest_force_left_ev_angstrom": 0.075, "structure_from_learned_potential": {"lattice_angstrom": [[11.267, 0.0, 0.0], [0.0, 11.267, 0.0], [0.0, 0.0, 11.267]], "sites_fractional": [["Hf", 0.4588, 0.2706, 0.0684], ["O", 0.8843, 0.0034, 0.016], ["Hf", 0.7225, 0.6756, 0.9116], ["O", 0.5629, 0.5967, 0.9349], ["O", 0.6399, 0.6516, 0.554], ["O", 0.2983, 0.239, 0.0256], ["Hf", 0.2971, 0.3493, 0.3588], ["Hf", 0.642, 0.84, 0.5437], ["Hf", 0.9207, 0.9611, 0.1842], ["Hf", 0.9319, 0.5292, 0.7222], ["P", 0.6291, 0.6278, 0.6875], ["P", 0.9126, 0.7132, 0.4821], ["P", 0.2569, 0.6264, 0.2965], ["O", 0.304, 0.4384, 0.7309], ["O", 0.0179, 0.7589, 0.4063], ["O", 0.4968, 0.4656, 0.0969], ["O", 0.9975, 0.5905, 0.0609], ["O", 0.8911, 0.6794, 0.8507], ["Hf", 0.8312, 0.0672, 0.6231], ["O", 0.2108, 0.7481, 0.9324], ["O", 0.6998, 0.4612, 0.272], ["O", 0.7504, 0.0194, 0.2246], ["O", 0.7648, 0.2324, 0.6472], ["O", 0.9255, 0.3739, 0.0501], ["O", 0.3126, 0.6144, 0.6005], ["O", 0.3022, 0.9767, 0.0427], ["Hf", 0.5351, 0.5271, 0.2661], ["O", 0.7838, 0.0716, 0.443], ["O", 0.8746, 0.4052, 0.8431], ["P", 0.4736, 0.501, 0.9633], ["O", 0.592, 0.3754, 0.6163], ["O", 0.28, 0.7222, 0.3895], ["O", 0.1902, 0.0116, 0.7478], ["O", 0.813, 0.4373, 0.5677], ["O", 0.2154, 0.5062, 0.3532], ["Hf", 0.6558, 0.8321, 0.1971], ["O", 0.5081, 0.5734, 0.7141], ["O", 0.1291, 0.4114, 0.1055], ["O", 0.8215, 0.8088, 0.5037], ["O", 0.9373, 0.2751, 0.3336], ["P", 0.6871, 0.0508, 0.3484], ["O", 0.0038, 0.0017, 0.6089], ["O", 0.1522, 0.1613, 0.5961], ["O", 0.9622, 0.4932, 0.2396], ["Hf", 0.4239, 0.4638, 0.592], ["O", 0.3105, 0.3295, 0.5334], ["O", 0.0249, 0.8964, 0.8774], ["Hf", 0.1312, 0.2521, 0.001], ["O", 0.8832, 0.0568, 0.8022], ["O", 0.7716, 0.5239, 0.0012], ["P", 0.4392, 0.9748, 0.0286], ["O", 0.8394, 0.8126, 0.247], ["O", 0.0631, 0.0999, 0.9335], ["O", 0.3665, 0.6039, 0.2233], ["O", 0.4126, 0.3077, 0.2359], ["O", 0.7199, 0.7886, 0.0396], ["O", 0.4451, 0.9251, 0.8992], ["Hf", 0.0361, 0.7278, 0.9434], ["O", 0.0116, 0.8176, 0.1113], ["O", 0.5965, 0.689, 0.2679], ["O", 0.6426, 0.7502, 0.7503], ["O", 0.4968, 0.099, 0.0375], ["P", 0.0341, 0.1919, 0.2848], ["O", 0.7308, 0.5558, 0.7429], ["P", 0.0076, 0.4653, 0.1136], ["P", 0.137, 0.0287, 0.6217], ["O", 0.0443, 0.4256, 0.632], ["O", 0.0341, 0.1867, 0.1485], ["Hf", 0.8308, 0.4236, 0.3733], ["O", 0.1268, 0.3092, 0.8402], ["O", 0.7119, 0.3056, 0.442], ["Hf", 0.2681, 0.6126, 0.7875], ["O", 0.59, 0.1349, 0.3299], ["Hf", 0.1744, 0.3258, 0.675], ["Hf", 0.31, 0.7908, 0.5515], ["O", 0.1561, 0.2354, 0.3303], ["O", 0.6375, 0.9186, 0.3754], ["Hf", 0.2645, 0.9046, 0.8706], ["O", 0.5037, 0.8968, 0.1194], ["O", 0.1525, 0.668, 0.2211], ["O", 0.9525, 0.6601, 0.5987], ["O", 0.4831, 0.3745, 0.913], ["O", 0.7226, 0.3025, 0.9834], ["O", 0.4497, 0.4715, 0.4135], ["P", 0.9609, 0.0167, 0.9037], ["O", 0.2972, 0.7903, 0.7345], ["O", 0.866, 0.6125, 0.3963], ["O", 0.2067, 0.9437, 0.541], ["P", 0.7143, 0.3362, 0.5739], ["P", 0.8073, 0.3991, 0.9617], ["Hf", 0.9759, 0.6896, 0.2418], ["O", 0.6963, 0.968, 0.6447], ["O", 0.3512, 0.5538, 0.939], ["O", 0.0928, 0.5951, 0.8069], ["O", 0.0061, 0.0595, 0.3141], ["O", 0.4686, 0.8453, 0.5444]]}, "structure_after_r2scan": {"lattice_angstrom": [[10.886, 0.528, 0.04], [0.528, 11.017, -0.393], [0.04, -0.393, 11.334]], "sites_fractional": [["Hf", 0.5239, 0.2849, 0.0313], ["O", 0.8803, 0.0483, 0.046], ["Hf", 0.693, 0.6966, 0.9106], ["O", 0.5261, 0.6336, 0.9195], ["O", 0.6487, 0.6623, 0.5478], ["O", 0.3471, 0.2844, 0.0217], ["Hf", 0.3739, 0.2966, 0.3467], ["Hf", 0.6273, 0.8606, 0.5668], ["Hf", 0.8974, 0.976, 0.2018], ["Hf", 0.9238, 0.5266, 0.7263], ["P", 0.6207, 0.6381, 0.675], ["P", 0.9112, 0.7155, 0.4939], ["P", 0.2623, 0.5858, 0.2929], ["O", 0.3138, 0.424, 0.7307], ["O", 0.0133, 0.7603, 0.418], ["O", 0.5214, 0.4822, 0.073], ["O", 0.9657, 0.596, 0.0659], ["O", 0.8684, 0.6754, 0.8555], ["Hf", 0.8123, 0.0724, 0.6597], ["O", 0.1835, 0.7752, 0.938], ["O", 0.7274, 0.4498, 0.2655], ["O", 0.72, 0.0553, 0.2634], ["O", 0.7909, 0.2509, 0.6513], ["O", 0.8943, 0.3796, 0.0609], ["O", 0.2812, 0.592, 0.6026], ["O", 0.3029, 0.0497, 0.0202], ["Hf", 0.5472, 0.5063, 0.2557], ["O", 0.7294, 0.0728, 0.4873], ["O", 0.8745, 0.4006, 0.8461], ["P", 0.4701, 0.5186, 0.951], ["O", 0.6048, 0.3786, 0.6006], ["O", 0.279, 0.6753, 0.3997], ["O", 0.1701, 0.9966, 0.7335], ["O", 0.8261, 0.4455, 0.5621], ["O", 0.2463, 0.4521, 0.3209], ["Hf", 0.6319, 0.8348, 0.2118], ["O", 0.4932, 0.5948, 0.686], ["O", 0.1169, 0.4095, 0.0432], ["O", 0.8134, 0.8207, 0.5248], ["O", 0.0005, 0.2825, 0.3495], ["P", 0.6433, 0.0656, 0.3819], ["O", 0.9818, 0.0072, 0.6046], ["O", 0.1531, 0.14, 0.5748], ["O", 0.9809, 0.4848, 0.2339], ["Hf", 0.4221, 0.4513, 0.5857], ["O", 0.3341, 0.3047, 0.5233], ["O", 0.9498, 0.8895, 0.8851], ["Hf", 0.191, 0.2247, 0.995], ["O", 0.8823, 0.0975, 0.831], ["O", 0.7368, 0.533, 0.9882], ["P", 0.4438, 0.9966, 0.0205], ["O", 0.8172, 0.8268, 0.2623], ["O", 0.085, 0.0503, 0.9452], ["O", 0.3738, 0.5871, 0.2148], ["O", 0.4973, 0.3176, 0.2093], ["O", 0.7029, 0.8087, 0.0478], ["O", 0.4374, 0.9044, 0.9116], ["Hf", 0.0118, 0.7305, 0.9526], ["O", 0.9959, 0.8229, 0.1272], ["O", 0.5934, 0.681, 0.2538], ["O", 0.625, 0.7656, 0.7444], ["O", 0.5293, 0.0964, 0.0024], ["P", 0.0872, 0.1877, 0.2758], ["O", 0.717, 0.5575, 0.7391], ["P", 0.9977, 0.4623, 0.0987], ["P", 0.1221, 0.0157, 0.6088], ["O", 0.0536, 0.4053, 0.6557], ["O", 0.0816, 0.2104, 0.145], ["Hf", 0.8606, 0.4219, 0.3701], ["O", 0.1827, 0.2376, 0.8255], ["O", 0.751, 0.2949, 0.4336], ["Hf", 0.2566, 0.606, 0.7879], ["O", 0.53, 0.1564, 0.3828], ["Hf", 0.1991, 0.2981, 0.6688], ["Hf", 0.3005, 0.7666, 0.5559], ["O", 0.2226, 0.1909, 0.3144], ["O", 0.599, 0.9322, 0.3872], ["Hf", 0.2472, 0.9145, 0.872], ["O", 0.4793, 0.9351, 0.1338], ["O", 0.1481, 0.6408, 0.2289], ["O", 0.9544, 0.655, 0.604], ["O", 0.5074, 0.3975, 0.8807], ["O", 0.7136, 0.3031, 0.9729], ["O", 0.4692, 0.4513, 0.4084], ["P", 0.9492, 0.0253, 0.9248], ["O", 0.2865, 0.7801, 0.7392], ["O", 0.8669, 0.6162, 0.3997], ["O", 0.1824, 0.912, 0.5255], ["P", 0.7372, 0.3407, 0.5636], ["P", 0.795, 0.4038, 0.9576], ["Hf", 0.9689, 0.6906, 0.25], ["O", 0.6712, 0.9848, 0.6878], ["O", 0.3317, 0.5547, 0.9444], ["O", 0.0813, 0.5939, 0.8196], ["O", 0.0308, 0.0622, 0.2862], ["O", 0.4523, 0.8407, 0.5547]]}, "run_times": ["r²SCAN and HSE06 on the channel's crystal in our DFT code (8 atoms): 26 s on 16 vCPUs (Intel Xeon).", "melt, quench and vibrations of the glass with PET-MAD, 6 runs (96 atoms): 1,953 to 2,842 s each on 4 vCPUs (AMD EPYC).", "r²SCAN relaxation of the glass in our DFT code, 6 runs (96 atoms): 174 to 412 s each on 16 vCPUs (AMD EPYC, Intel Xeon).", "levels of the glass in our DFT code, once with HSE06 and twice with dielectric-dependent PBE0, 6 runs (96 atoms): 383 to 641 s each on 16 vCPUs (AMD EPYC, Intel Xeon).", "melt and quench of the insulator on the channel with PET-MAD, 10 runs (216 atoms): 699 to 1,502 s each on 16 vCPUs (AMD EPYC, Intel Xeon).", "r²SCAN relaxation of the stack in our DFT code, 10 runs (216 atoms): 139 to 702 s each on 16 vCPUs (AMD EPYC, Intel Xeon)."]}